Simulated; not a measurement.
{"material": "amorphous SiO₂/largely crystalline HfO₂ with an oxide layer of 50% Ba and 50% Rb", "family": "dipole layers between amorphous silica and largely crystalline hafnia", "design": {"dopant": "Ba", "codopant": "Rb", "share": 50}, "added_cations_1e14_per_cm2": {"Ba": 3.63, "Rb": 3.63}, "method": "Learned potentials made this structure. NEP89 quenched the two films, and PET-MAD relaxed them, and then, with every mass set to 25 u, melted the middle of the stack at 5000 K, held it at 3200 K for 4.5 ps, cooled it to 1400 K in 9 ps and then to 100 K, and relaxed it. r²SCAN at 500 eV (PAW, Γ point, dipole correction) then relaxed it for up to 12 steps, towards 0.12 eV/Å. Atoms tagged 0 stayed where the potentials put them, and those tagged 2 moved as one body. The undoped stacks' and crystalline oxides' values were calculated beforehand in the DFT code, with the same PAW files. A threshold shift is the vacuum step of a blank, which is the same stack with a layer of HfO₂, less this stack's.", "check_against_measurements": "This method missed its check: for six elements, differences between mean shifts were 0.32 V off, where 0.25 was allowed and predicting no change gives 0.44. That supports a large change's direction, and not its size. The other quantities are unchecked. No measured shift was compared for Ba. No measured shift was compared for Rb.", "limits": "There is no silicon channel, gate metal or fixed charge, and the layer was put at the interface by hand. The potentials have no explicit long-range electrostatics. PET-MAD's energies favour large dipoles more than r²SCAN's do, so it probably exaggerates differences between layers. The slab's free faces can set its gap. The melt's height is fixed by an assumed volume for each oxide, which the added thickness mostly repeats.", "note": "This is one small glass. Its step scatters from glass to glass by 0.6 to 1.2 V, depending on the layer, so only the mean of many is a prediction. A state's shares are as the DFT code divides it among the atoms, and another division would give other shares.", "zero_of_the_shifts": "The blank only adds HfO₂ to HfO₂, which should shift nothing, yet its vacuum step lies 0.26 ± 0.05 V from that of the stack with no layer, for an unknown cause. So the zero of these shifts is unsure by about that much, and those from the blank were mostly more negative than the measured ones.", "threshold_shift_of_all_cells_V": {"mean": -1.64, "standard_error": 0.106, "cells": 126, "mean_from_the_stack_with_no_layer": -1.378}, "r2SCAN": {"vacuum_step_hafnia_less_silica_eV": 1.652, "slab_gap_eV": 2.463, "highest_filled_state_shares": {"O": 0.92, "Si": 0.0, "Hf": 0.04, "Rb": 0.02, "Ba": 0.02}, "lowest_empty_state_shares": {"O": 0.69, "Si": 0.28, "Hf": 0.0, "Rb": 0.03, "Ba": 0.0}, "threshold_shift_V": -2.928, "largest_force_left_eV_per_angstrom": 0.874, "dopants": {"Ba": {"effective_coordination_number": 4.98, "oxygen_bond_angstrom": 2.677, "share_of_its_oxygens_on_Si": 0.24, "share_of_its_oxygens_on_Hf": 0.76}, "Rb": {"effective_coordination_number": 5.84, "oxygen_bond_angstrom": 2.883, "share_of_its_oxygens_on_Si": 0.86, "share_of_its_oxygens_on_Hf": 0.19}}, "Si_O_Si_bridges": 45, "oxygens_on_one_Si": 6, "O_O_bonds": 0}, "structure_from_the_learned_potentials": {"cell_angstrom": [10.5, 10.5, 30.0], "elements": "O O O O O O Si O Si Si Si O O O O O Si Si Si O O O O O O Si Si Si O O O Si O O O O Si O O O O Si O O O O Si Si O O Si Si O O Si O O O O O Si Si Si Si O O O Si O O O Si O O Hf O O Hf Hf Hf O O O Hf O O O O Hf O O O Hf O O Hf O O O O Hf O Hf O O Hf O O O O O O Hf Hf Hf O Hf Hf O O O Hf Hf O Hf O O O Hf O Hf O O O O O O O O Hf Hf O O Hf Rb Rb Ba O O O O Ba O O Rb Ba Rb Ba", "tags": "01000110010010111010110110011101111010000110111101110000110000011010101022221112112112212212212122211122122221112211111112221112121121212122221111111111111111", "positions_angstrom": [[2.609, 7.785, 8.469], [6.224, 5.536, 11.834], [5.663, 5.964, 8.686], [4.306, 8.141, 6.521], [8.296, 1.01, 6.357], [7.723, 7.551, 12.503], [9.846, 0.541, 12.718], [8.242, 5.737, 7.681], [5.286, 4.387, 8.62], [10.245, 4.504, 11.835], [10.488, 8.053, 6.635], [6.395, 3.799, 7.61], [2.61, 3.69, 10.223], [2.153, 3.563, 5.901], [5.793, 3.755, 10.001], [1.204, 9.693, 9.702], [1.194, 6.958, 12.335], [8.825, 5.439, 6.194], [1.248, 8.12, 9.33], [3.838, 4.085, 7.958], [4.186, 1.571, 9.883], [2.521, 7.523, 12.916], [0.274, 1.742, 6.191], [7.148, 3.181, 12.33], [7.964, 3.55, 14.929], [6.728, 1.001, 6.688], [0.624, 3.317, 6.435], [2.244, 1.404, 13.711], [7.611, 6.925, 9.999], [10.09, 0.791, 11.088], [6.477, 1.127, 8.316], [5.396, 0.516, 9.463], [1.044, 5.322, 12.271], [6.014, 10.477, 10.802], [4.524, 3.297, 12.059], [6.797, 8.0, 7.705], [1.201, 3.313, 9.467], [1.538, 8.068, 6.117], [9.853, 0.628, 8.385], [2.889, 5.972, 6.446], [6.051, 10.086, 6.264], [8.942, 8.125, 13.509], [1.429, 1.716, 9.372], [4.785, 4.361, 5.541], [2.552, 1.708, 12.084], [1.062, 7.318, 10.689], [3.462, 2.513, 11.032], [0.376, 0.572, 9.678], [9.567, 6.902, 5.897], [0.001, 3.707, 10.457], [8.305, 3.001, 13.502], [7.637, 6.313, 11.509], [9.976, 4.324, 5.865], [4.895, 9.647, 8.585], [7.15, 6.618, 8.498], [6.222, 2.207, 5.704], [8.393, 8.07, 14.971], [10.342, 7.372, 13.167], [7.487, 4.775, 5.432], [0.604, 3.731, 7.989], [3.409, 4.463, 6.424], [5.507, 8.925, 7.267], [6.265, 3.812, 5.99], [5.936, 3.93, 11.599], [0.69, 0.708, 13.579], [0.049, 7.833, 8.286], [9.794, 3.548, 13.04], [2.859, 7.511, 6.885], [8.92, 5.391, 11.542], [9.984, 9.557, 6.286], [2.121, 2.694, 14.662], [9.77, 0.587, 6.778], [8.906, 3.579, 22.554], [1.913, 8.83, 22.561], [7.157, 10.243, 23.04], [3.657, 1.184, 24.568], [9.058, 4.834, 18.723], [3.347, 0.775, 19.421], [2.042, 3.635, 20.345], [5.408, 2.331, 24.142], [3.936, 7.628, 20.226], [8.938, 9.793, 18.869], [3.662, 8.875, 24.52], [0.142, 0.517, 19.024], [0.388, 0.956, 17.165], [1.91, 6.108, 22.752], [7.159, 6.434, 24.564], [0.193, 4.527, 20.811], [7.158, 4.993, 23.038], [1.909, 3.58, 22.557], [5.784, 8.126, 18.306], [5.411, 3.577, 22.555], [3.658, 10.243, 23.043], [5.258, 5.274, 18.728], [8.908, 8.828, 22.558], [4.073, 6.825, 17.972], [0.16, 6.434, 24.566], [5.407, 0.856, 22.754], [7.159, 1.185, 24.564], [6.861, 0.473, 17.228], [0.422, 5.876, 18.674], [1.889, 9.774, 18.883], [8.907, 2.331, 24.139], [3.66, 3.626, 24.514], [3.732, 0.68, 17.441], [1.911, 7.579, 24.144], [1.909, 0.858, 22.753], [0.158, 1.186, 24.566], [3.66, 6.432, 24.564], [5.359, 10.441, 19.308], [10.332, 6.332, 16.934], [3.574, 4.824, 20.964], [0.158, 10.244, 23.042], [3.659, 4.993, 23.038], [8.99, 8.598, 20.513], [3.478, 10.031, 20.974], [5.391, 4.089, 20.248], [5.216, 9.852, 17.324], [0.079, 7.388, 20.127], [1.634, 4.248, 18.475], [9.195, 1.88, 19.54], [5.409, 7.58, 24.14], [1.909, 2.33, 24.142], [0.158, 8.876, 24.517], [5.661, 8.611, 20.397], [1.566, 1.722, 19.949], [7.171, 4.827, 20.973], [8.908, 0.855, 22.752], [2.022, 8.411, 20.345], [5.407, 8.828, 22.555], [7.388, 0.794, 19.149], [7.32, 7.548, 20.423], [5.409, 6.105, 22.749], [3.979, 5.692, 16.422], [7.156, 8.876, 24.514], [3.936, 2.684, 19.627], [7.159, 3.627, 24.516], [7.279, 10.133, 20.897], [0.156, 3.627, 24.513], [0.158, 4.995, 23.039], [8.909, 7.58, 24.143], [8.909, 6.107, 22.752], [0.175, 9.9, 20.934], [8.728, 3.739, 20.292], [4.702, 6.95, 14.263], [5.902, 0.437, 13.482], [3.864, 3.3, 16.632], [8.621, 1.397, 13.362], [3.214, 0.282, 14.288], [2.144, 7.056, 18.641], [9.208, 9.571, 12.788], [1.678, 9.394, 15.951], [6.804, 2.658, 19.659], [4.012, 8.448, 16.53], [4.329, 8.083, 10.909], [10.475, 3.218, 16.092], [8.253, 9.48, 10.031], [7.849, 6.442, 16.939]]}, "structure_after_r2SCAN": {"cell_angstrom": [10.5, 10.5, 30.0], "elements": "O O O O O O Si O Si Si Si O O O O O Si Si Si O O O O O O Si Si Si O O O Si O O O O Si O O O O Si O O O O Si Si O O Si Si O O Si O O O O O Si Si Si Si O O O Si O O O Si O O Hf O O Hf Hf Hf O O O Hf O O O O Hf O O O Hf O O Hf O O O O Hf O Hf O O Hf O O O O O O Hf Hf Hf O Hf Hf O O O Hf Hf O Hf O O O Hf O Hf O O O O O O O O Hf Hf O O Hf Rb Rb Ba O O O O Ba O O Rb Ba Rb Ba", "tags": "01000110010010111010110110011101111010000110111101110000110000011010101022221112112112212212212122211122122221112211111112221112121121212122221111111111111111", "positions_angstrom": [[2.609, 7.785, 8.469], [6.321, 5.303, 11.803], [5.663, 5.964, 8.686], [4.306, 8.141, 6.521], [8.296, 1.01, 6.357], [7.66, 7.384, 12.525], [9.977, 0.296, 12.628], [8.242, 5.737, 7.681], [5.286, 4.387, 8.62], [10.229, 4.472, 11.768], [10.488, 8.053, 6.635], [6.395, 3.799, 7.61], [2.627, 3.664, 10.19], [2.153, 3.563, 5.901], [5.822, 3.663, 9.936], [1.306, 9.701, 9.589], [1.058, 6.931, 12.36], [8.825, 5.439, 6.194], [1.256, 8.114, 9.327], [3.838, 4.085, 7.958], [4.161, 1.572, 9.686], [2.325, 7.505, 13.055], [0.274, 1.742, 6.191], [7.248, 2.909, 12.227], [7.858, 3.247, 14.859], [6.728, 1.001, 6.688], [0.624, 3.317, 6.435], [2.418, 0.99, 13.392], [7.556, 6.944, 10.003], [10.124, 0.637, 11.021], [6.477, 1.127, 8.316], [5.395, 0.531, 9.421], [1.047, 5.312, 12.117], [6.021, 10.619, 10.799], [4.579, 3.128, 11.964], [6.797, 8.0, 7.705], [1.216, 3.269, 9.449], [1.538, 8.068, 6.117], [9.853, 0.628, 8.385], [2.889, 5.972, 6.446], [6.051, 10.086, 6.264], [8.835, 8.011, 13.502], [1.454, 1.69, 9.273], [4.785, 4.361, 5.541], [2.534, 1.508, 11.791], [0.987, 7.442, 10.749], [3.486, 2.429, 10.905], [0.428, 0.54, 9.62], [9.567, 6.902, 5.897], [0.018, 3.552, 10.475], [8.381, 2.846, 13.463], [7.625, 6.21, 11.456], [9.976, 4.324, 5.865], [4.895, 9.647, 8.585], [7.15, 6.618, 8.498], [6.222, 2.207, 5.704], [8.203, 8.064, 14.945], [10.185, 7.166, 13.228], [7.487, 4.775, 5.432], [0.604, 3.731, 7.989], [3.409, 4.463, 6.424], [5.507, 8.925, 7.267], [6.265, 3.812, 5.99], [6.042, 3.7, 11.526], [0.911, 0.21, 13.317], [0.049, 7.833, 8.286], [9.734, 3.667, 13.049], [2.859, 7.511, 6.885], [8.973, 5.383, 11.305], [9.984, 9.557, 6.286], [2.274, 2.206, 14.398], [9.77, 0.587, 6.778], [10.318, 2.4, 21.855], [3.325, 7.651, 21.862], [8.568, 9.065, 22.341], [5.068, 0.005, 23.869], [10.419, 3.611, 18.038], [4.87, -0.403, 18.603], [3.415, 2.48, 19.666], [6.82, 1.152, 23.443], [5.316, 6.495, 19.51], [10.362, 8.71, 18.216], [5.074, 7.696, 23.82], [1.582, -0.589, 18.442], [1.814, -0.092, 16.582], [3.321, 4.929, 22.053], [8.571, 5.256, 23.865], [1.571, 3.376, 20.172], [8.57, 3.815, 22.339], [3.321, 2.401, 21.858], [7.16, 6.97, 17.597], [6.823, 2.398, 21.856], [5.069, 9.064, 22.344], [6.737, 4.244, 18.068], [10.32, 7.649, 21.859], [5.368, 5.707, 17.343], [1.571, 5.256, 23.867], [6.818, -0.322, 22.055], [8.57, 0.006, 23.865], [8.322, -0.428, 16.608], [1.716, 4.824, 17.996], [3.324, 8.668, 18.187], [10.319, 1.153, 23.44], [5.071, 2.447, 23.814], [5.283, -0.542, 16.573], [3.322, 6.4, 23.445], [3.32, -0.321, 22.054], [1.569, 0.007, 23.867], [5.072, 5.254, 23.865], [6.824, 9.248, 18.527], [11.48, 5.54, 16.411], [4.976, 3.647, 20.246], [1.57, 9.066, 22.343], [5.07, 3.815, 22.339], [10.364, 7.464, 19.823], [4.946, 8.911, 20.238], [6.78, 2.956, 19.509], [6.816, 8.588, 16.465], [1.441, 6.245, 19.507], [2.845, 3.107, 17.851], [10.631, 0.817, 18.752], [6.821, 6.401, 23.441], [3.32, 1.152, 23.443], [1.569, 7.697, 23.818], [7.046, 7.483, 19.692], [3.064, 0.556, 19.269], [8.56, 3.71, 20.272], [10.32, -0.324, 22.052], [3.403, 7.299, 19.674], [6.818, 7.65, 21.856], [8.788, -0.333, 18.498], [8.729, 6.405, 19.59], [6.821, 4.927, 22.05], [4.965, 4.445, 15.999], [8.568, 7.698, 23.815], [5.34, 1.555, 18.796], [8.57, 2.449, 23.817], [8.667, 8.947, 20.227], [1.567, 2.448, 23.814], [1.57, 3.816, 22.34], [10.321, 6.401, 23.444], [10.321, 4.928, 22.053], [1.615, 8.749, 20.241], [10.116, 2.586, 19.683], [4.108, 5.426, 13.763], [6.349, 0.11, 13.586], [4.373, 2.094, 16.03], [8.971, 1.316, 13.368], [3.592, -0.053, 13.674], [3.454, 5.954, 18.02], [9.126, 9.425, 12.723], [3.004, 8.425, 15.464], [8.246, 1.505, 19.112], [5.348, 7.267, 15.86], [3.976, 8.796, 11.364], [10.801, 1.835, 16.052], [8.184, 9.499, 9.986], [8.867, 5.234, 16.647]]}, "run_times": ["melt and quench of 2 cells with the learned potential PET-MAD, 64 runs (158 atoms): 2,030 to 7,822 s each on 4 vCPUs (AMD EPYC, Intel Xeon).", "r²SCAN relaxation, 126 runs (158 atoms): 132 to 1,208 s each on 16 vCPUs (AMD EPYC, Intel Xeon).", "HSE06 single point, 4 runs (158 atoms): 403 to 913 s each on 16 vCPUs (AMD EPYC, Intel Xeon)."]}